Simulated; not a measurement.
{"formula": "Ac2MgGa7", "space_group": "P-4m2", "property": "Bader charges", "method": {"name": "r²SCAN, with Bader's analysis of the density", "program": "our DFT code", "known_error": "In our tests on over 100 crystals, our DFT code's and VASP's mean charges of an element differed by 0.01 e in the median, and by about 0.3 e at most, in perchlorates, where our DFT code's match a calculation with all the electrons."}, "notes": ["Sites are numbered by element in the order of the structure's list, and are given only where an element's atoms differ by 0.05 e or more.", "A Bader charge is not an oxidation state: in a salt it's usually smaller, and in an alloy it also counts how the atoms share the space.", "Our own script averages the atoms' charges, and gives any maximum of the density on a bond between two like atoms of a non-metal or metalloid to those atoms.", "Electrons between the atoms, as in an electride, count as an atom's unless the density has a maximum there.", "The values leave out spin–orbit coupling."], "values": {"mean_charges_e": {"Ac": 1.6, "Mg": 1.45, "Ga": -0.66}, "charges_of_unlike_sites_e": {"Ga1": -0.49, "Ga2": -0.38, "Ga3": -0.39, "Ga4": -0.42, "Ga5": -1.27}, "mean_basin_volumes_Å3": {"Ac": 26.8, "Mg": 7.2, "Ga": 22.7}}, "structure": {"cell": {"a": 4.55, "c": 10.622}, "sites": [["Ac", "2g", 0, 0.5, 0.2588], ["Mg", "1a", 0, 0, 0], ["Ga", "1b", 0.5, 0.5, 0], ["Ga", "1c", 0.5, 0.5, 0.5], ["Ga", "1d", 0, 0, 0.5], ["Ga", "2g", 0, 0.5, 0.6235], ["Ga", "2g", 0, 0.5, 0.8619]], "relaxed_in": "r²SCAN", "starting_structure": "a calculated one from the Alexandria database"}, "ground_state": {"method": "r²SCAN", "program": "our DFT code", "energy_above_hull_meV_per_atom": 11, "magnetic_order": "none"}, "repeats": [{"of": "Bader's analysis", "report": ["The program critic2 divided VASP's r²SCAN density of our DFT code's structure among the atoms by Bader's method.", "Bader charges, in e, as each element's mean: Ac +1.59, Mg +1.39 and Ga −0.65.", "Where an element's atoms differ, their charges by site are: Ga1 −0.49, Ga2 −0.38, Ga3 −0.38, Ga4 −0.42 and Ga5 −1.24."]}], "run_times": {"this_property": ["Our DFT code, r²SCAN single point with Bader charges (10 atoms, 384 k-points): 79 s on 4 vCPUs (Intel Xeon)."]}}